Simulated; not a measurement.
{"property": "hyperfine couplings of a paramagnetic defect, as ESR and ENDOR would see them", "host": "zinc-blende InP", "formula": "InP", "defect": "S on a site of P next to a vacancy of P", "symbol": "S_P–v_P", "charge": 1, "spin_S": "1/2", "method": "Every coupling is calculated by DFT, and not measured, in the plane-wave PAW program VASP 6.6.1 (a patched build), with the tensors as in Szász, Hornos, Marsman and Gali (Phys. Rev. B 88, 075202). Each is under its method's name: the screened hybrid HSE06; DD-PBE0, an unscreened hybrid with a share of 1/ε∞ = 0.103 of exact exchange (with ε∞ from r²SCAN in our DFT code); the meta-GGA r²SCAN; or the GGA PBEsol. With less exact exchange a trapped carrier tends to spread further. The cell has 216 sites, on r²SCAN's lattice from our DFT code, with one mean-value k-point, a cutoff of 280 eV and the PAW files In, P_GW and S_GW. The starting structure and the spin came from an earlier search over sites, shapes and spins, in r²SCAN and HSE06 in our DFT code. HSE06 relaxed it at that spin, aiming at forces under 0.05 eV/Å. Each method was then made self-consistent at that one structure and spin, from HSE06's orbitals. To show the one k-point's error, which is probably smaller in the hybrids, PBEsol was also run on a 2×2×2 Monkhorst–Pack mesh. It leaves out the frozen core's polarisation at In, P and S. No quadrupole coupling is given for In, as the field gradient there depends too much on the PAW file or on spin–orbit coupling. The calculation is scalar-relativistic, with no spin–orbit coupling, and so has no g shift and no orbital term. It has no vibrations either. Nuclear spins, moments and abundances are from EasySpin's table, after Stone (IAEA INDC(NDS)-0658 and 0650).", "lab_check": "For nuclei other than transition-metal guests' own, the method passed its check against 73 measured couplings of 45 centres: HSE06's median error in a coupling's size was 7%, with 65 within 30%. DD-PBE0's was 7%, r²SCAN's 10% and PBEsol's 19%. HSE06's median error in 16 measured quadrupole couplings' sizes was 8%, and 58 of 71 centres had the point group of their source's model. Signs weren't checked, and many of the measured values were read from abstracts or from others' tables. Another 8 measured centres have no finished calculation.", "known_error": "In tests in HSE06 on a few centres, the largest coupling of the atom with the most spin changed by up to 7% in a cell twice as large (5 centres, in SiC, AlN, Si₃N₄ and HfO₂), by up to 3% with a higher cutoff and finer grids (9 centres), and by under 1% when relaxed further (10). In the first two of those tests, weaker couplings changed by up to 11% and 6%. All of those were at the Γ point. For five more centres in smaller cells of InGaZnO₄, In₂O₃ and ZnO, three of them at a mean-value point, the higher cutoff and finer grids changed none by over 4%. In narrower gaps the spin reaches further, and the errors are larger: for Se⁺ in Si, in PBEsol, 512 sites on a mesh changed the nearest Si's coupling by about 20%, and a weaker one by over a factor of two. Each PAW file was tested on a few small radicals or free ions, against all-electron X2C in PySCF in the same functional, with the coupling's operator by our own code. Each isotope below has VASP's error in a for the worst test with s-like spin, and for the worst with pure p or d spin, whose a comes from polarisation alone, where there was such a test. Those errors are percentages of the all-electron HSE06 value, and a positive one lies on the side away from zero. With p or d spin, much of r²SCAN's and PBEsol's difference from HSE06 in a is this error in the core's treatment, so b and the atoms' spins compare the functionals more fairly. The field gradients weren't tested in that way. Quadrupole couplings of B, Zn, Ga, Ge and In may be somewhat off. Searching 61 defects again, with three times the random moves, found a lower state at 7 of their 183 stable charges (4%).", "definitions": "Couplings are for H = S·A·I, with the state's whole spin S, and include the sign of the isotope's magnetic moment. The isotropic part a is the contact term. The axial part b is half of the dipolar principal value of largest size, so an axial tensor has a + 2b along its axis and a − b across it. At g = 2, 28.0 MHz splits a line by 1 mT. Vzz is the electric field gradient's principal value of largest size, and η is |Vxx − Vyy|/|Vzz|. In the methods other than HSE06, b and Vzz are from the principal values whose axes lie nearest to HSE06's. An atom's spin is the net spin, in electrons, of all the space that is nearer to it than to any other atom, so a vacancy's is shared among its neighbours. The parts by angular momentum are those within its PAW sphere, which misses much of a diffuse orbital and can take in some of a neighbour's. Places are in Å from the defect's middle. They and the axes are in the Cartesian frame of the primitive cell below. A small v is a vacancy.", "notes": ["In the search this charge was never the lowest, at any Fermi level in the gap, so it would be seen only out of equilibrium, as after light or irradiation."], "structure_in_HSE06": {"in_words": "One S lies on a 4-fold site of P, with 4 In at 2.58 to 3.11 Å. A 4-fold site of P is empty, 4.13 Å from the S. Of the host's other atoms, these have drawn together: In–In from 4.18 to 3.22 Å and In–In from 4.18 to 3.23 Å.", "atoms_as_element_x_y_z_spin": ["S -1.46 0.00 -1.46 0.02", "In 0.46 -1.17 0.69 0.16", "In -0.05 1.30 2.71 0.13", "In 2.86 -1.56 2.81 0.27", "In -0.04 1.47 -3.02 0.00", "In -3.02 1.51 -0.04 0.00", "In -2.98 -1.47 -2.99 0.01", "In 3.15 1.68 -0.24 0.00"]}, "spin_on_all_atoms_by_element": {"HSE06": {"In": 0.67, "P": 0.31, "S": 0.02}, "DD-PBE0": {"In": 0.65, "P": 0.33, "S": 0.02}, "r²SCAN": {"In": 0.64, "P": 0.34, "S": 0.02}, "PBEsol": {"In": 0.63, "P": 0.35, "S": 0.02}, "PBEsol on the mesh": {"In": 0.61, "P": 0.36, "S": 0.02}}, "isotopes": {"³³S": {"I": "3/2", "γ/2π_MHz/T": 3.272, "Q_barn": -0.0678, "natural_abundance_percent": 0.76, "tests_on_radicals": {"with s-like spin": {"all_electron_a_in_HSE06_MHz": 230, "VASP's_error_percent": {"HSE06": 1, "r²SCAN": -3, "PBEsol": 3}}, "with pure p spin": {"all_electron_a_in_HSE06_MHz": 34.3, "VASP's_error_percent": {"HSE06": -1, "r²SCAN": -18, "PBEsol": 18}}, "VASP's_error_in_b_in_HSE06_percent": 0}}, "¹¹⁵In": {"I": "9/2", "γ/2π_MHz/T": 9.386, "Q_barn": 0.77, "natural_abundance_percent": 95.71, "tests_on_radicals": {"with s-like spin": {"all_electron_a_in_HSE06_MHz": 3007, "VASP's_error_percent": {"HSE06": -1, "r²SCAN": 1, "PBEsol": 4}}, "with pure p spin": {"all_electron_a_in_HSE06_MHz": -489, "VASP's_error_percent": {"HSE06": 8, "r²SCAN": 53, "PBEsol": 2}}, "VASP's_error_in_b_in_HSE06_percent": 2}}, "³¹P": {"I": "1/2", "γ/2π_MHz/T": 17.251, "natural_abundance_percent": 100.0, "tests_on_radicals": {"with s-like spin": {"all_electron_a_in_HSE06_MHz": 1159, "VASP's_error_percent": {"HSE06": 2, "r²SCAN": -4, "PBEsol": 3}}, "with pure p spin": {"all_electron_a_in_HSE06_MHz": 131, "VASP's_error_percent": {"HSE06": 14, "r²SCAN": -21, "PBEsol": 31}}, "VASP's_error_in_b_in_HSE06_percent": -1}}}, "about_the_shells": "No symmetry was imposed on the runs. The approximate point group has those of the crystal's operations that keep the nearby atoms within 0.07 Å (0.2 Å in a flexible network, if its bonds match), and the main spins and their couplings within 15%, in HSE06 or on a mesh if one was run. Spins and tensors are averaged over it, since the supercell and its k-point often have less symmetry than the defect. Where they split like nuclei by more than that, the group found is too low. A shell is the nuclei of one element that lie about as far from the defect's middle and whose principal values match within about 5% of the largest, by symmetry or by chance. Its values are their mean, and its place, neighbours and axis are those of one of them. Only the defect's own atoms, those with the most spin and the most strongly coupled are given, and none that lies nearly as close to the defect's image in the next cell. The values are for one frozen structure, whose spin can be gathered on fewer atoms than ESR finds. A real centre that hops or tunnels between like distortions shows their average, and one on another of the host's sites may differ.", "approximate_point_group": "C1", "shells": [{"nucleus": "³³S", "count": 1, "role": "the defect's own", "place_Å": "-1.46 0.00 -1.46", "from_the_nearest_atom_with_the_most_spin_Å": 6.27, "neighbours": "3 In at 2.58 to 2.61 Å", "spin_on_each_atom": {"HSE06": 0.02, "DD-PBE0": 0.02, "r²SCAN": 0.02, "PBEsol": 0.021, "PBEsol on the mesh": 0.022}, "spin_in_its_sphere_in_HSE06": {"s": 0.005, "p": 0.006}, "isotropic_a_MHz": {"HSE06": 24.8, "DD-PBE0": 25.0, "r²SCAN": 24.5, "PBEsol": 27.1, "PBEsol on the mesh": 23.3}, "axial_b_MHz": {"HSE06": 1.06, "DD-PBE0": 1.04, "r²SCAN": 1.1, "PBEsol": 1.01, "PBEsol on the mesh": 1.24}, "principal_values_in_HSE06_MHz": [26.9, 23.9, 23.6], "axis_of_b_in_HSE06": "0.58 -0.51 0.63", "quadrupole_coupling_eQVzz/h_MHz": {"HSE06": 8.26, "DD-PBE0": 7.94, "r²SCAN": 7.6, "PBEsol": 7.44, "PBEsol on the mesh": 7.86}, "η_in_HSE06": 0.1}, {"nucleus": "¹¹⁵In", "count": 1, "role": "the one with the most spin in HSE06", "place_Å": "2.86 -1.56 2.81", "neighbours": "3 P at 2.56 to 2.60 Å and 1 In at 3.22 Å", "spin_on_each_atom": {"HSE06": 0.271, "DD-PBE0": 0.253, "r²SCAN": 0.264, "PBEsol": 0.231, "PBEsol on the mesh": 0.22}, "spin_in_its_sphere_in_HSE06": {"s": 0.075, "p": 0.151, "d": 0.005}, "isotropic_a_MHz": {"HSE06": 1870, "DD-PBE0": 1792, "r²SCAN": 1888, "PBEsol": 1698, "PBEsol on the mesh": 1568}, "axial_b_MHz": {"HSE06": 87.6, "DD-PBE0": 81.4, "r²SCAN": 89.0, "PBEsol": 72.6, "PBEsol on the mesh": 70.4}, "principal_values_in_HSE06_MHz": [2045, 1787, 1777], "axis_of_b_in_HSE06": "0.61 -0.48 0.63"}, {"nucleus": "¹¹⁵In", "count": 1, "place_Å": "-0.05 1.30 2.71", "from_the_nearest_atom_with_the_most_spin_Å": 4.08, "neighbours": "3 P at 2.56 to 2.62 Å and 1 In at 3.23 Å", "spin_on_each_atom": {"HSE06": 0.134, "DD-PBE0": 0.123, "r²SCAN": 0.13, "PBEsol": 0.108, "PBEsol on the mesh": 0.122}, "spin_in_its_sphere_in_HSE06": {"s": 0.039, "p": 0.066, "d": 0.005}, "isotropic_a_MHz": {"HSE06": 993, "DD-PBE0": 950, "r²SCAN": 1016, "PBEsol": 854, "PBEsol on the mesh": 1021}, "axial_b_MHz": {"HSE06": 39.5, "DD-PBE0": 35.8, "r²SCAN": 40.3, "PBEsol": 30.1, "PBEsol on the mesh": 34.0}, "principal_values_in_HSE06_MHz": [1072, 958, 950], "axis_of_b_in_HSE06": "-0.40 0.58 0.71"}, {"nucleus": "¹¹⁵In", "count": 1, "place_Å": "0.46 -1.17 0.69", "from_the_nearest_atom_with_the_most_spin_Å": 3.22, "neighbours": "2 P at 2.63 to 2.71 Å and 2 In at 3.22 to 3.23 Å", "spin_on_each_atom": {"HSE06": 0.155, "DD-PBE0": 0.149, "r²SCAN": 0.141, "PBEsol": 0.142, "PBEsol on the mesh": 0.143}, "spin_in_its_sphere_in_HSE06": {"s": -0.007, "p": 0.105, "d": 0.016}, "isotropic_a_MHz": {"HSE06": -310, "DD-PBE0": -214, "r²SCAN": -300, "PBEsol": -85.1, "PBEsol on the mesh": -109}, "axial_b_MHz": {"HSE06": 62.4, "DD-PBE0": 59.3, "r²SCAN": 62.1, "PBEsol": 54.4, "PBEsol on the mesh": 55.4}, "principal_values_in_HSE06_MHz": [-379, -366, -185], "axis_of_b_in_HSE06": "-0.66 0.67 -0.34"}, {"nucleus": "³¹P", "count": 1, "place_Å": "4.47 -3.01 1.45", "from_the_nearest_atom_with_the_most_spin_Å": 2.56, "neighbours": "4 In at 2.54 to 2.56 Å", "spin_on_each_atom": {"HSE06": 0.077, "DD-PBE0": 0.076, "r²SCAN": 0.08, "PBEsol": 0.073, "PBEsol on the mesh": 0.075}, "spin_in_its_sphere_in_HSE06": {"s": 0.007, "p": 0.036, "d": 0.001}, "isotropic_a_MHz": {"HSE06": 132, "DD-PBE0": 125, "r²SCAN": 141, "PBEsol": 123, "PBEsol on the mesh": 118}, "axial_b_MHz": {"HSE06": 23.5, "DD-PBE0": 23.3, "r²SCAN": 24.0, "PBEsol": 21.8, "PBEsol on the mesh": 23.0}, "principal_values_in_HSE06_MHz": [179, 110, 107], "axis_of_b_in_HSE06": "0.67 -0.64 -0.38"}, {"nucleus": "³¹P", "count": 1, "place_Å": "-1.51 2.95 1.41", "from_the_nearest_atom_with_the_most_spin_Å": 6.43, "neighbours": "4 In at 2.54 to 2.58 Å", "spin_on_each_atom": {"HSE06": 0.053, "DD-PBE0": 0.052, "r²SCAN": 0.056, "PBEsol": 0.049, "PBEsol on the mesh": 0.057}, "spin_in_its_sphere_in_HSE06": {"s": 0.006, "p": 0.025, "d": 0.001}, "isotropic_a_MHz": {"HSE06": 129, "DD-PBE0": 127, "r²SCAN": 138, "PBEsol": 130, "PBEsol on the mesh": 123}, "axial_b_MHz": {"HSE06": 15.9, "DD-PBE0": 15.4, "r²SCAN": 16.4, "PBEsol": 14.0, "PBEsol on the mesh": 17.5}, "principal_values_in_HSE06_MHz": [161, 114, 112], "axis_of_b_in_HSE06": "-0.60 0.72 -0.35"}, {"nucleus": "³¹P", "count": 1, "place_Å": "1.46 -2.99 4.43", "from_the_nearest_atom_with_the_most_spin_Å": 2.57, "neighbours": "4 In at 2.55 to 2.57 Å", "spin_on_each_atom": {"HSE06": 0.059, "DD-PBE0": 0.059, "r²SCAN": 0.061, "PBEsol": 0.058, "PBEsol on the mesh": 0.055}, "spin_in_its_sphere_in_HSE06": {"s": 0.006, "p": 0.027, "d": 0.001}, "isotropic_a_MHz": {"HSE06": 115, "DD-PBE0": 112, "r²SCAN": 122, "PBEsol": 113, "PBEsol on the mesh": 100}, "axial_b_MHz": {"HSE06": 17.8, "DD-PBE0": 17.7, "r²SCAN": 18.0, "PBEsol": 16.5, "PBEsol on the mesh": 16.1}, "principal_values_in_HSE06_MHz": [151, 98.3, 96.7], "axis_of_b_in_HSE06": "-0.35 -0.63 0.69"}, {"nucleus": "¹¹⁵In", "count": 1, "place_Å": "5.93 -4.47 2.95", "from_the_nearest_atom_with_the_most_spin_Å": 4.23, "neighbours": "4 P at 2.55 to 2.56 Å", "spin_on_each_atom": {"HSE06": 0.017, "DD-PBE0": 0.017, "r²SCAN": 0.017, "PBEsol": 0.018, "PBEsol on the mesh": 0.017}, "spin_in_its_sphere_in_HSE06": {"s": 0.005, "p": 0.01, "d": 0.003}, "isotropic_a_MHz": {"HSE06": 116, "DD-PBE0": 124, "r²SCAN": 120, "PBEsol": 134, "PBEsol on the mesh": 106}, "axial_b_MHz": {"HSE06": 7.09, "DD-PBE0": 6.85, "r²SCAN": 7.22, "PBEsol": 6.38, "PBEsol on the mesh": 6.73}, "principal_values_in_HSE06_MHz": [130, 110, 108], "axis_of_b_in_HSE06": "0.40 -0.44 0.80"}], "agreement_between_methods": {"about": "Each is against HSE06. The overlap is 1 − Σ|s − s′|/Σ(|s| + |s′|) over all atoms, and is 1 where their spins are the same. The counts and the mean are over the shells above that have a principal value of 5 MHz or more in HSE06, and the mean is of the changes' sizes, in the principal value whose axis lies nearest to that of HSE06's largest.", "DD-PBE0": {"overlap_of_the_atoms'_spins": 0.96, "shells_with_the_same_sign_of_a": "8 of 8", "same_strongest_shell": true, "mean_change_in_the_largest_principal_value_percent": 6}, "r²SCAN": {"overlap_of_the_atoms'_spins": 0.97, "shells_with_the_same_sign_of_a": "8 of 8", "same_strongest_shell": true, "mean_change_in_the_largest_principal_value_percent": 3}, "PBEsol": {"overlap_of_the_atoms'_spins": 0.91, "shells_with_the_same_sign_of_a": "8 of 8", "same_strongest_shell": true, "mean_change_in_the_largest_principal_value_percent": 15}}, "host_crystal": {"space_group": "F-43m", "primitive_cell_Å": ["2.9534 -2.9534 0.0000", "-2.9534 0.0000 -2.9533", "2.9534 2.9534 0.0000"], "supercell_matrix": [[-3, -6, -3], [-3, 0, 3], [-3, 0, -3]], "nearest_image_Å": 17.7}, "run_times": ["a rough start in PBEsol or PBEsol+U, an HSE06 relaxation, and the couplings in HSE06 and then in the three other methods, and in PBEsol on a mesh, in VASP (215 atoms): 8,809 s on 32 vCPUs (Intel Xeon)."]}